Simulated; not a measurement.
{"formula": "SrAu2Al", "space_group": "Pnma", "property": "orbital make-up of the electronic states", "method": {"name": "r²SCAN, with Löwdin's projections of the states", "program": "our DFT code", "known_error": "In our tests on 61 crystals, our DFT code and VASP agreed within 0.05 eV on a centre and 1 point on a share nine times in ten, but another choice of orbitals often changes a share by 10 to 60% of itself, and typically moves a centre by 0.1 eV, or by 0.3 for an early metal's d and 0.7 for a metal's p."}, "notes": ["Our DFT code projects the states on free atoms' orbitals, made orthogonal by Löwdin's method, and our own script averages over energy, so counts and shares are approximate.", "A shell's centre is the mean energy of the middle 80% of its filled states, over all its element's atoms, and its marks are the means around their 10% and 90% points. Its count includes its share of the bonds, so a formally empty shell has one too.", "Energies are from the Fermi level, and states are counted down to −12 eV, or −17 for Al 3p. A shell may have gaps between its marks, so its centre is a mean and needn't be a level. Weight in a distant band can pull a mark far out, and the centre too.", "Densities of states are of both spins, and are converged to about 5%, except beside narrow peaks and in dips. Those at the Fermi level are averaged over about 0.1 eV, so beside a steep edge they take in its tail.", "The rest of the states lies in shells that aren't named, such as most elements' outer s, or in no orbital, as between the atoms. Most metals' empty p shells aren't projected on, so their neighbours' counts and shares take in part of that weight.", "The empty d shell of Sr is projected on for the shares, and not for the counts.", "The d shell of Sr is wide enough to take in part of the neighbours' states, so its weight at the Fermi level can be too high.", "These states are calculated without spin–orbit coupling, which would split Au 5d."], "structure": {"cell": {"a": 7.8, "b": 7.064, "c": 6.467}, "sites": [["Sr", "4c", 0.0172, 0.25, 0.1536], ["Au", "8d", 0.1754, 0.0528, 0.5767], ["Al", "4c", 0.3628, 0.25, 0.8487]], "relaxed_in": "r²SCAN", "starting_structure": "a calculated one from the Alexandria database"}, "values": {"filled_shells": {"Au 5d": {"electrons_per_atom": 9.7, "centre_eV": -5.02, "lower_mark_eV": -6.2, "upper_mark_eV": -3.9}, "Al 3p": {"electrons_per_atom": 2.8, "centre_eV": -2.99, "lower_mark_eV": -6.5, "upper_mark_eV": -0.5}}, "states_at_the_fermi_level_per_eV_per_atom": 0.28, "mean_states_per_eV_per_atom_in_ranges_from_the_fermi_level": {"−1.5 to 0 eV": 0.33, "−0.3 to 0 eV": 0.27, "0 to 0.3 eV": 0.3, "0 to 1.5 eV": 0.42}, "shares_at_the_fermi_level_percent": {"Al 3p": 36, "Sr 4d": 27, "Au 5d": 9, "the rest": 28}, "states_at_the_fermi_level_per_eV_per_atom_of_its_element": {"Sr 4d": 0.3, "Au 5d": 0.049, "Al 3p": 0.41}}, "ground_state": {"method": "r²SCAN", "program": "our DFT code", "energy_above_hull_meV_per_atom": 45, "magnetic_order": "none"}, "notes_on_the_results": {"notes": ["Within 1.5 eV of the Fermi level the density of states, per eV and atom and averaged over about 0.1 eV, is highest (0.50) at +0.45 eV. Within 1.5 eV of the Fermi level it is lowest (0.25) at −0.25 eV.", "The remaining notes are on the crystal's structure and ground state.", "The crystal lies 45 meV per atom above another structure of this formula, one built by analogy with a form of SrAu₂Cd, in space group Pnma too but with its atoms arranged differently."]}, "run_times": {"this_property": ["Our DFT code, r²SCAN single point with density of states, 2 runs (16 atoms, 150 k-points, 900-point k-mesh for the density of states): 81 s each on 16 vCPUs (Intel Xeon).", "Of these, the runs added for the analysis of the shells (methods run: r²SCAN) used 22 vCPU-minutes.", "Of these, the runs added for the analysis of the Fermi level (methods run: r²SCAN) used 22 vCPU-minutes.", "A calculation may also rest on runs that weren't added for it."]}}